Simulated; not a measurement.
{"formula": "Nd(NO3)(SO4)·3H2O", "space_group": "P2_1/m", "property": "point defect", "of": {"defect": "Nd vacancy"}, "method": {"name": "r²SCAN+rVV10 supercell at one k-point, searched from several starting structures in PBEsol, corrected for its size, and set against HSE06's band edges", "program": "VASP 6.6.1, with our DFT code for the band edges and the permittivity, and pydefect 0.10.1 for the correction"}, "notes": ["Charges from +1 to −3 were calculated, in a supercell of 76 atoms whose images lie 9.3 Å apart. There, at one mean-value k-point, away from Γ, VASP relaxed 39 defect structures with PBEsol, and then, with r²SCAN+rVV10, the best at each charge that the defect held. A relaxation stops, often at its first step in the second functional, once it is predicted to gain under 4 meV more in the first or 8 meV in the second, and that gain is counted. One that runs out of steps may have up to 50 meV left. The size correction (after Kumagai and Oba) uses a static permittivity of 4.2 to 7.8 by axis.", "Only the nearest neighbours are listed, so longer bonds may be left out.", "The remaining notes are on the crystal's structure and ground state.", "Nd is calculated as trivalent, with its 4f electrons held in the core, so their moment and levels are left out. Its PAW file is pslibrary's, regenerated with an added f projector that was set by agreement with VASP.", "The gap in r²SCAN+rVV10 is usually too narrow, but the 4f levels that are left out, above all Pr's and Tb's, can really lie inside a wide gap, and make the real one narrower still."], "caution": "Some of these results are doubtful; see the notes after them.", "structure": {"cell": {"a": 6.087, "b": 6.979, "c": 8.878, "beta": 93.68}, "sites": [["N", "2e", 0.1768, 0.25, 0.0234], ["H", "4f", 0.0264, 0.0516, 0.2737], ["H", "4f", 0.1027, 0.5844, 0.4058], ["H", "4f", 0.2755, 0.6366, 0.0561], ["Nd", "2e", 0.3487, 0.25, 0.7121], ["S", "2e", 0.4991, 0.25, 0.3807], ["O", "2e", 0.0778, 0.25, 0.1399], ["O", "2e", 0.2764, 0.25, 0.4403], ["O", "2e", 0.6555, 0.25, 0.5176], ["O", "2e", 0.6819, 0.25, 0.8851], ["O", "4f", 0.0232, 0.0491, 0.6612], ["O", "4f", 0.228, 0.0959, 0.9599], ["O", "4f", 0.4732, 0.5787, 0.7129]], "relaxed_in": "r²SCAN+rVV10", "starting_structure": "a calculated one from the Materials Project"}, "values": {"stable_charges": null, "transition_levels": null, "formation_energy_with_fermi_level_at_valence_band_top_eV": null, "formation_energy_with_fermi_level_in_mid_gap_eV": null}, "ground_state": {"method": "r²SCAN+rVV10", "program": "our DFT code", "energy_above_hull_meV_per_atom": 0, "magnetic_order_without_4f_moments": "none"}, "notes_on_the_results": {"notes": ["The band edges are HSE06's, by our DFT code, 5.3 eV apart. Aligned by the mean electrostatic potential, HSE06's valence-band top lies 0.82 eV below r²SCAN+rVV10's, and its conduction-band bottom 0.58 eV above r²SCAN+rVV10's, whose gap is 3.88 eV with the supercell's settings. The 4f electrons of Nd are held in the core, so any band edge, level or trapping that they would bring is left out. Unless it is said below, a deep level stays put while those edges move, so its depth changes by that edge's shift.", "The defect's levels aren't settled, since at a charge of −1 and −3 a run didn't finish or didn't settle.", "The study goes on without counting those runs of the defect, so none of the numbers below is settled. That leaves no calculated state at a charge of −3, though one there may be stable. It may lie far lower, so any formation energy below may be far too high, and any charge beyond those that were calculated is a guess. As the Fermi level rises through the gap, the defect's charge goes from 0 to −1. (0/−1) isn't settled: at a charge of 0, not every starting structure settled in the search for a distortion that traps its hole. It isn't known whether the defect can turn positive.", "At a charge of −1, one H atom nearby moves 3.7 Å, into the empty site, and then has 2 O at 1.13 to 1.26 Å, while one other H atom moves 2.5 Å towards the site, and two O have formed a bond of 1.46 Å.", "Formation energy, not settled: 3.25 eV with the Fermi level in mid-gap (5.64 eV or less at the valence-band top and 0.61 eV at the conduction-band bottom), with a chemical potential, counted from the element at 0 K, of −10.13 eV for Nd, in equilibrium with N₂ gas at 1000 K and 1 bar, solid Nd₂(SO₄)₃·8H₂O from the Materials Project, solid H₂O from the Materials Project and solid Nd(SO₄)(OH) from the Materials Project. By these energies the crystal can't form from H₂, N₂ and O₂ at 1000 K and 1 bar (−0.71 eV for H, −1.03 eV for N and −1.10 eV for O), so the growth that needs the least of those gases is taken, whether or not it is the best. Under the conditions that favour it least, it costs 0.04 eV more.", "At a charge of +1, −1 and −3 at least one starting structure didn't settle, or rearranged the whole cell, and is left out. At a charge of −1 or above, the vacancy's holes can bond the anions around it in many ways. So further starting structures brought those anions together, or moved one towards the empty site. The most promising new structures, if any, were also relaxed in r²SCAN+rVV10, and count where it finds them clearly lower. A still lower one isn't ruled out.", "These further numbers aren't settled. By r²SCAN+rVV10's own states, at +1, 0 and −1, (0/−1) lies 0.28 eV inside the valence band. A carrier in a wide orbital is counted from its band edge there, and moves with it from r²SCAN to HSE06. The energy of so spread a hole depends on the cell. At its one k-point, the perfect crystal's highest filled level lies 0.03 eV below the valence-band top. At a charge of 0 the search for a trapped hole found one that is bound by 2.70 eV, but its level reached the gap's other edge, where this method can't follow it. The distortion that traps the hole costs 2.37 eV, so that its light would peak at 0.21 eV."], "on_the_method": {"known_error": "This sort of defect wasn't checked systematically, but donors' levels deeper than 0.1 eV were 0.4 eV from measured ones on average, and anion vacancies' 0.6 eV; formation energies were 0.5 eV off for Schottky and Frenkel pairs, nearly all in halides, and a like calculation of neutral oxygen vacancies was 0.8 eV off."}}, "run_times": {"this_property": ["Our DFT code, r²SCAN single point (38 atoms, 24 k-points): 17 s on 4 vCPUs (AMD EPYC).", "Our DFT code, r²SCAN single point (38 atoms, 120 k-points): 11 s on 16 vCPUs (AMD EPYC).", "Our DFT code, r²SCAN single point with band energies, 4 runs (38 atoms): from 6 s (24 k-points, bands at 10 k-points) to 18 s (24 k-points, bands at 79 k-points) on 16 vCPUs (AMD EPYC), summing to 44 s.", "Our DFT code, HSE06 single point with band energies (38 atoms, 18 k-points, bands at 3 k-points): 2.0 min on 16 vCPUs (AMD EPYC).", "Our DFT code, r²SCAN DFPT Γ-point phonons, permittivity and Born charges with their ground state (38 atoms, 24 k-points): 9.9 min on 16 vCPUs (AMD EPYC).", "pydefect, finite-size charge corrections, 46 runs: 1 to 5 s each on 4 vCPUs (AMD EPYC), summing to 2.2 min.", "Its runs, timed or not, include those on the perfect crystal, and any on an element, but not those behind its hull of competing phases."]}}